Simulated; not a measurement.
{"material": "amorphous Y₆₃Sc₂₁Zr₉Hf₇ oxide", "nominal_atomic_percent": {"Hf": 2.71, "O": 61.24, "Sc": 8.14, "Y": 24.42, "Zr": 3.49}, "how_its_cells_were_made": "The learned potential PET-MAD-S 1.6 cooled 6 melts of about 98 atoms (starting temperature 3600 to 4500 K) at 91 to 890 K/ps, with its pressure corrected to DFT's, to 45% of their starting temperature, and then to 300 K in a few ps. VASP, in r²SCAN+rVV10 without spin, then relaxed each glass's atoms and volume at 0 K. Springs kept the hot anions from pairing. So fast a quench leaves more disorder than a real glass has, and the composition may really crystallise or unmix.", "cell": "Number 1 of 6. One cell's values scatter about the glass's.", "atoms_in_the_cell": {"Hf": 3, "O": 60, "Sc": 8, "Y": 24, "Zr": 3}, "structure": {"method": "A learned potential's quench, last relaxed in r²SCAN+rVV10 by our DFT code.", "cubic_cell_side_angstrom": 11.143, "positions_angstrom": {"Hf": [[8.71, 5.01, 8.06], [10.14, 6.36, 2.25], [0.29, 7.31, 7.15]], "O": [[0.1, 2.01, 10.48], [7.66, 9.38, 8.54], [1.61, 3.07, 4.73], [8.99, 10.84, 1.76], [5.72, 6.45, 9.53], [7.15, 3.51, 7.7], [1.04, 8.92, 3.13], [8.7, 2.28, 1.17], [3.29, 10.89, 8.37], [3.23, 0.59, 3.17], [4.49, 2.54, 5.58], [9.2, 0.38, 10.08], [9.15, 3.46, 9.41], [0.22, 0.08, 7.9], [0.74, 5.69, 2.9], [9.8, 7.76, 6.12], [3.72, 5.9, 4.85], [1.2, 8.65, 5.73], [0.41, 10.2, 0.05], [3.2, 9.27, 10.65], [6.12, 5.0, 1.42], [9.27, 4.97, 3.47], [9.13, 4.65, 6.14], [9.12, 5.32, 0.75], [6.62, 4.9, 4.24], [6.63, 8.47, 6.08], [5.52, 10.96, 5.61], [1.71, 6.95, 10.79], [8.61, 1.28, 7.36], [0.7, 2.77, 7.86], [3.56, 5.54, 7.81], [10.77, 8.38, 8.98], [7.15, 6.02, 7.1], [1.09, 5.86, 5.85], [8.75, 10.2, 4.7], [0.54, 4.54, 11.09], [6.47, 7.66, 3.45], [8.43, 6.64, 9.35], [10.1, 2.35, 5.28], [3.66, 2.75, 8.15], [6.39, 0.32, 10.85], [3.15, 7.08, 2.14], [4.84, 8.58, 8.3], [2.05, 8.08, 8.1], [2.74, 0.14, 5.92], [10.68, 5.69, 8.17], [10.49, 7.75, 0.82], [0.09, 1.61, 2.22], [9.39, 7.72, 3.48], [6.32, 10.57, 2.88], [2.93, 2.36, 0.41], [7.6, 8.35, 0.45], [3.6, 4.11, 2.37], [0.24, 11.03, 4.59], [5.9, 2.24, 2.01], [3.6, 4.78, 10.52], [6.06, 3.28, 10.28], [7.58, 1.99, 4.23], [5.92, 0.59, 8.12], [3.66, 8.91, 4.57]], "Sc": [[5.61, 9.23, 4.41], [7.13, 0.77, 1.39], [10.35, 1.59, 8.64], [10.52, 9.09, 4.71], [2.15, 10.37, 4.14], [8.19, 2.8, 6.01], [9.93, 3.52, 0.08], [4.74, 3.4, 0.67]], "Y": [[0.86, 1.37, 6.14], [7.16, 6.28, 0.01], [2.18, 2.32, 2.55], [7.34, 1.79, 9.33], [7.89, 6.49, 5.03], [10.94, 4.37, 4.84], [9.09, 9.25, 10.16], [7.54, 3.79, 2.64], [9.59, 0.91, 3.74], [3.48, 6.98, 9.44], [7.52, 10.57, 6.65], [5.29, 1.32, 3.93], [3.01, 4.33, 6.07], [4.9, 10.31, 9.75], [1.73, 8.61, 1.05], [10.8, 6.45, 10.21], [2.09, 7.14, 4.19], [4.98, 5.88, 3.15], [3.32, 9.21, 6.76], [7.93, 9.04, 2.47], [1.35, 9.92, 9.2], [2.28, 5.35, 1.11], [2.0, 3.17, 9.72], [5.25, 4.38, 8.6]], "Zr": [[10.48, 0.61, 0.62], [4.28, 1.15, 7.06], [6.67, 7.68, 8.06]]}}, "density": {"method": "The volume that VASP's r²SCAN+rVV10 gave after the learned potential's quench.", "known_error": "It was 4% from the measured density (root mean square) in 45 oxide glasses and dense films.", "g_per_cm3": 5.12}, "thermal_conductivity": {"method": "Calculated by the harmonic theory of Allen and Feldman, in r²SCAN+rVV10 without spin, by our plane-wave PAW DFT code. That relaxed the cell's atoms again at its volume, to 0.003 eV/Å, and found its force constants by perturbation theory, at 500 eV and Γ. They were interpolated to 4×4×4 wavevectors, with the long-ranged forces of the Born charges. A mode's diffusivity sums its couplings to the others by the heat flux, and we gave that sum's delta function a Gaussian's standard deviation of 1.1 meV, which is four spacings of the lower half of the modes. The modes have Bose–Einstein statistics, and the structure is frozen at every temperature. Anharmonicity, the long free paths of sound waves, any electrons' heat and a film's interfaces are left out.", "known_error": "It usually reads low, and it failed its check on films. For about 55 bulk oxide glasses at room temperature, it gave a median 0.8 of the measured value, and 0.65 to 1.1 for eight in ten. About a quarter of those were measured as diffusivities, which we multiplied by our own heat capacities. For 19 oxide and nitride films the median was 0.8 too, but that range was 0.5 to 1.6, and it predicted the changes between one laboratory's films no better than assuming none. In–Zn and In–Ga–Zn oxides read 0.45 to 0.75, and no oxide of Hf or Zr could be checked. Other temperatures are nearly unchecked, and the cold values can be much lower still, as Si₃N₄'s was at 100 K.", "at_300_k_w_per_m_k": 0.897, "along_x_y_and_z_at_300_k_w_per_m_k": [0.901, 0.862, 0.929], "by_temperature_w_per_m_k": {"100 K": 0.464, "150 K": 0.639, "200 K": 0.76, "250 K": 0.842, "300 K": 0.897, "400 K": 0.964, "500 K": 0.999, "600 K": 1.02}}, "dielectric_response": {"method": "Perturbation theory in r²SCAN+rVV10 by our DFT code, on a shifted 2×2×2 mesh, with the ions' part from the harmonic modes at Γ. One soft mode can dominate that part in a cell.", "known_error": "These weren't themselves checked against measurements. In 356 oxide cells both constants were a median 2% above those of a method in VASP, whose static constant erred by about 25% against measured oxides. That one was 1.6 to 1.8 times too high for five of nine films with much La or Zr, and only 0.4 to 0.6 of the four highest measured constants, those of Nb₂O₅, SrTa₂O₆, LaLuO₃ and a bismuth borate.", "electronic_dielectric_constant": 3.96, "static_dielectric_constant": 16.5, "mean_born_charges_e": {"Hf": 4.56, "O": -2.43, "Sc": 3.59, "Y": 3.73, "Zr": 4.66}}, "notes_on_the_results": {"remarks": ["3 of the 6 melts showed Bragg peaks at first, and ended amorphous only when cooled again, faster."]}, "run_times": ["r²SCAN+rVV10 relaxation, perturbation theory with a field and Allen–Feldman sums in our DFT code (98 atoms): 588 s on 16 vCPUs (AMD EPYC)."]}